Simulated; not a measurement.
{"formula": "Cs2EuCl4", "space_group": "I4/mmm", "property": "magnetic ordering temperature, exchange couplings and magnons", "method": {"name": "r²SCAN+U (U = 5.4 eV on Eu) linear response, with a classical Monte Carlo", "program": "The DFT code and UppASD 6.0.2", "known_error": "It gave 0.5 to 2.9 times the measured one, and came within a quarter for none."}, "notes": ["These values belong to the calculated collinear order, which may well not be the real one, and another order would have others.", "The spins are turned slightly, with all the electrons free to relax, and the energy is mapped on E = −Σ J e·e over pairs of unit vectors, so a positive J favours parallel spins.", "The model leaves out anisotropy, which can hold a collinear order against a small gain.", "The Curie–Weiss temperature is much rougher than an ordering temperature, and can have the wrong sign where couplings compete.", "A coupling's neighbours are the number of such pairs that an atom of its first site has, on average.", "With the same couplings, quantum spins S would have mean-field and Curie–Weiss temperatures (S + 1)/S times as large as these classical ones.", "The model leaves out the spins' dipolar energy, which matters where they order at a few kelvin.", "With a U the couplings and magnons may still be too strong. Classical spins order too low, which can hide that in the temperature.", "The remaining notes are on the crystal's structure and ground state.", "r²SCAN can make the volume of a compound of divalent Eu 5% too small.", "r²SCAN puts europium's filled 4f states too high, so the real gap may be much wider than r²SCAN's.", "r²SCAN+rVV10 can choose the wrong magnetic order, or give one to a crystal that really has none."], "caution": "Some of these results are doubtful; see the notes after them.", "structure": {"cell": {"a": 5.536, "c": 17.249}, "sites": [["Cs", "4e", 0, 0, 0.3588], ["Eu", "2a", 0, 0, 0], ["Cl", "4c", 0, 0.5, 0], ["Cl", "4e", 0, 0, 0.1638]], "relaxed_in": "r²SCAN+rVV10", "starting_structure": "a calculated one, made by putting other elements into a structure from the Materials Project or the Crystallography Open Database and relaxing it with the learned potential PET-OMat"}, "values": {"curie_temperature_K": null, "mean_field_temperature_K": null, "curie_weiss_temperature_K": -2.4, "model_keeps_the_order": false, "magnon_bandwidth_meV": null, "mean_spins_with_what_they_induce_μB": {"Eu": 7.0}, "chief_couplings": [{"pair": "Eu–Eu", "distance_Å": 5.54, "neighbours": 4, "J_meV": -0.16}]}, "ground_state": {"method": "r²SCAN+rVV10", "program": "dft", "energy_above_hull_meV_per_atom": 25, "magnetic_order": "ferromagnetic", "kind_of_order_is_decided_in_this_method": false}, "notes_on_the_results": {"notes": ["Europium's couplings are weak, so they can be sensitive to the PAW data, to the U, and to the orbitals on which that acts, which here are orthogonalised pseudo-atomic ones.", "In this calculation it is an insulator.", "All of one atom's couplings add up to: Eu −0.63 meV. The model fades them out between 7 and 14 Å, and each sum is of the faded ones, though the chief couplings are given whole.", "Cooled in UppASD, the model ends in a spiral or canted state, 0.63 meV per spin below this order. In that state the Eu–Eu pairs at 5.54 Å that are parallel in this order have a mean cosine of −1.00, and the Eu–Eu pairs at 9.47 Å that are parallel in this order have a mean cosine of 0.00.", "In a classical Monte Carlo (UppASD) the cooled state orders at 1.0 K, against 2.5 K in mean field. Since that state isn't the collinear order that was calculated, neither of its temperatures is given as a value. Couplings from small turns may not hold so far from the calculated order, so they suggest only that turning some spins would lower it. In one direction its order has next to no stiffness, since its layers or chains are hardly coupled or since couplings cancel, and a lone layer or chain of such spins never quite orders. So the Monte Carlo's figure is only an estimate: the temperature at which the order spreads across the finite sample that was simulated, or across one of its layers. Whether and where the real crystal orders would depend on its anisotropy and on quantum fluctuations, which are left out.", "The response is on a k-mesh of 64 points, with a smearing of 0.05 eV.", "The remaining notes are on the crystal's structure and ground state.", "The magnetic order is undecided, since the lowest states are too close to rank with confidence."]}, "run_times": {"this_property": ["r²SCAN+U single point (7 atoms, 75 k-points, spin-polarised, light settings): 12 s on 4 vCPUs (Intel Xeon).", "r²SCAN+U single point with exchange couplings (7 atoms, 64 k-points, spin-polarised): 3.0 min on 4 vCPUs (Intel Xeon).", "UppASD, classical Heisenberg Monte Carlo temperature scan with the model's ground state (1 spin and 22 couplings per cell, supercells of some thousands of spins): 3.7 min on 2 vCPUs (AMD EPYC).", "Together these used 20 vCPU-minutes."]}}